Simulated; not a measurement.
{"formula": "Ba3InS4Cl", "space_group": "I4/mcm", "property": "relaxed structure and ground state", "method": {"name": "r²SCAN+rVV10", "program": "dft", "in_general": "The crystal is relaxed with density functional theory in a plane-wave PAW code, using r²SCAN+rVV10, with spin. That is r²SCAN, a meta-GGA functional, with the nonlocal rVV10 term for dispersion forces. DFT starts from a learned potential's guess (PET-MAD or PET-OMat) where that lies near the starting structure, and from the starting structure too where the guess goes far. A few collinear magnetic orders are tried wherever a moment survives, and the relaxation keeps the starting symmetry unless such an order lowers it. All this is at 0 K, for perfectly ordered crystals, without zero-point energy, spin–orbit coupling or a Hubbard U."}, "values": {"volume_Å3_per_atom": 27.86, "density_g_per_cm3": 4.57, "formation_energy_eV_per_atom": -2.144, "cohesive_energy_eV_per_atom": 4.69, "band_gap_eV": 3.26, "least_direct_gap_eV": 3.37, "magnetic_order": "none"}, "structure": {"cell": {"a": 8.335, "c": 14.435}, "sites": [["Ba", "4a", 0, 0, 0.25], ["Ba", "8h", 0.1533, 0.6533, 0], ["In", "4b", 0, 0.5, 0.25], ["S", "16l", 0.1597, 0.6597, 0.3574], ["Cl", "4c", 0, 0, 0]], "relaxed_in": "r²SCAN+rVV10", "starting_structure": "a measured one from the Crystallography Open Database", "before_relaxation": {"space_group": "I4/mcm", "cell": {"a": 8.361, "c": 14.381}, "sites": [["Ba", "4a", 0, 0, 0.25], ["Ba", "8h", 0.1543, 0.6543, 0], ["In", "4b", 0, 0.5, 0.25], ["S", "16l", 0.1579, 0.6579, 0.3578], ["Cl", "4c", 0, 0, 0]]}}, "measured": ["Measured at an unlisted temperature: a = 8.361 Å and c = 14.381 Å (Pan et al., Journal of Solid State Chemistry, 2014; COD 1562238). The relaxed volume is 0.2% smaller. In the measured cell, the relaxed fractional coordinates put every atom within 0.03 Å of its measured place."], "notes_on_the_results": {"notes": ["Relaxed Ba₃InS₄Cl: space group I4/mcm, 18 atoms in the primitive cell, 27.86 Å³ per atom, 4.57 g/cm³", "Neighbours: Ba1 has 8 S at 3.50 Å and 2 Cl at 3.61 Å. Ba2 has 6 S (2 at 3.02 and 4 at 3.32 Å) and 2 Cl at 3.16 Å. In has 4 S at 2.44 Å [InS₄ tetrahedron, angles 101 to 114°]. S has 1 In at 2.44 Å and 5 Ba (1 at 3.02, 2 at 3.32 and 2 at 3.50 Å). Cl has 6 Ba (4 at 3.16 and 2 at 3.61 Å). The shortest Ba–Ba distance is 3.61 Å.", "Formation energy: −2.144 eV per atom, from bcc Ba (space group Im-3m), fcc In (space group Fm-3m), orthorhombic S₈ (space group Fddd) and Cl₂ molecules.", "Magnetism: no moments survive from a start with parallel spins.", "Band gap (r²SCAN+rVV10): 3.26 eV, indirect, from Γ to the zone-boundary point k = (0, 0, 1). The least direct gap is 3.37 eV, at the zone-boundary point k = (0, 0, 1). Here k is in the reciprocal axes of the conventional cell."]}, "run_times": {"this_calculation": ["r²SCAN+rVV10 single point, 2 runs (18 atoms): 9 s (75 k-points) and 11 s (16 k-points, spin-polarised) on 4 vCPUs (AMD EPYC).", "r²SCAN+rVV10 relaxation (18 atoms, 16 k-points, 5 steps): 11 s on 4 vCPUs (AMD EPYC).", "r²SCAN+rVV10 single point with band energies (18 atoms, 16 k-points, bands at 38 k-points): 10 s on 16 vCPUs (AMD EPYC).", "r²SCAN+rVV10 single point with band energies, 2 runs (18 atoms, 16 k-points): 7 s (bands at 6 k-points) and 9 s (bands at 13 k-points) on 4 vCPUs (AMD EPYC).", "Together these used 5.8 vCPU-minutes."]}}